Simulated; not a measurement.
{"formula": "Na2In2GeS6", "space_group": "Cc", "property": "relaxed structure and ground state", "method": {"name": "PBE+D3", "program": "dft", "in_general": "The crystal is relaxed with density functional theory in a plane-wave PAW code, using PBE+D3, with spin. That is PBE, a GGA functional, with the D3(BJ) correction for dispersion forces. DFT starts from a learned potential's guess (PET-MAD or PET-OMat) where that lies near the starting structure, and from the starting structure too where the guess goes far. A few collinear magnetic orders are tried wherever a moment survives, and the relaxation keeps the starting symmetry unless such an order lowers it. All this is at 0 K, for perfectly ordered crystals, without zero-point energy, spin–orbit coupling or a Hubbard U."}, "structure": {"cell": {"a": 12.211, "b": 7.695, "c": 12.277, "beta": 109.35}, "sites": [["Na", "4a", 0, 0.0776, 0], ["Na", "4a", 0.219, 0.3137, 0.6624], ["In", "4a", 0.0354, 0.4193, 0.3105], ["In", "4a", 0.3485, 0.0698, 0.0035], ["Ge", "4a", 0.289, 0.2254, 0.2519], ["S", "4a", 0.0169, 0.2736, 0.4814], ["S", "4a", 0.2105, 0.0074, 0.8038], ["S", "4a", 0.2123, 0.2618, 0.062], ["S", "4a", 0.248, 0.4574, 0.342], ["S", "4a", 0.4121, 0.1966, 0.6218], ["S", "4a", 0.4812, 0.2349, 0.2978]], "relaxed_in": "PBE+D3", "starting_structure": "a measured one from the Crystallography Open Database", "before_relaxation": {"space_group": "Cc", "cell": {"a": 12.165, "b": 7.821, "c": 12.236, "beta": 108.66}, "sites": [["Na", "4a", 0, 0.0716, 0], ["Na", "4a", 0.2191, 0.316, 0.6571], ["In", "4a", 0.0347, 0.4207, 0.3075], ["In", "4a", 0.3517, 0.0651, 0.0025], ["Ge", "4a", 0.2895, 0.2224, 0.2519], ["S", "4a", 0.0154, 0.2778, 0.4767], ["S", "4a", 0.2127, 0.0024, 0.807], ["S", "4a", 0.2176, 0.2513, 0.0634], ["S", "4a", 0.2451, 0.4546, 0.3344], ["S", "4a", 0.4148, 0.1922, 0.6213], ["S", "4a", 0.4804, 0.2276, 0.3013]]}}, "values": {"volume_Å3_per_atom": 24.74, "density_g_per_cm3": 3.3, "formation_energy_eV_per_atom": -0.786, "band_gap_eV": 2.24, "least_direct_gap_eV": 2.24, "magnetic_order": "none"}, "measured": ["Measured at an unlisted temperature: a = 12.165 Å, b = 7.821 Å, c = 12.236 Å and β = 108.66° (Yohannan and Vidyasagar, Journal of Solid State Chemistry, 2016; COD 1561503). The relaxed volume is 1.3% smaller. In the measured cell, the relaxed fractional coordinates put every atom within 0.10 Å of its measured place."], "notes_on_the_results": {"notes": ["Relaxed Na₂In₂GeS₆: space group Cc, 22 atoms in the primitive cell, 24.74 Å³ per atom, 3.30 g/cm³", "Neighbours: Na1 has 5 S at 2.73 to 3.06 Å [distorted NaS₅ trigonal bipyramid]. Na2 has 5 S (4 at 2.72 to 2.95 and 1 at 3.48 Å) [1 more S at 3.81 Å]. In1 and In2 have 4 S at 2.46 to 2.52 Å [InS₄ tetrahedron, angles 96 to 118°]. Ge has 4 S (2 at 2.22, 1 at 2.23 and 1 at 2.24 Å) [GeS₄ tetrahedron, angles 104 to 118°]. S1 and S5 have 2 In at 2.46 to 2.48 Å and 2 Na at 2.72 to 2.74 Å. S2 and S6 have 1 Ge at 2.22 to 2.23 Å, 1 In at 2.51 to 2.52 Å (Ge–S–In 103°) and 1 Na at 2.81 to 2.95 Å. S3 has 1 Ge at 2.22 Å, 1 In at 2.50 Å (Ge–S–In 98°) and 2 Na at 2.83 and 3.48 Å. S4 has 1 Ge at 2.24 Å, 1 In at 2.51 Å and 2 Na at 2.75 and 3.06 Å. The shortest In–Ge distance is 3.57 Å, Na–Ge 3.61 Å, In–In 3.80 Å and Na–In 3.91 Å.", "DFT ends in this structure both from the starting structure and from a learned potential's guess.", "Formation energy: −0.786 eV per atom, from bcc Na (space group Im-3m), fcc In (space group Fm-3m, not its usual form), Ge (space group Fd-3m) and orthorhombic S₈ (space group Fddd).", "Magnetism: no moments survive from a start with parallel spins.", "Band gap (PBE+D3): 2.24 eV, direct, at Γ."]}, "run_times": {"this_calculation": ["The learned potential PET-MAD, first guess at the structure, which DFT may not use (22 atoms): 15 s on 4 vCPUs (AMD EPYC).", "PBE+D3 single point, 3 runs (22 atoms): from 35 s (24 k-points, spin-polarised) to 36 s (75 k-points) on 4 vCPUs (AMD EPYC), summing to 1.8 min.", "PBE+D3 relaxation (22 atoms, 24 k-points, 7 steps): 24 s on 16 vCPUs (Intel Xeon).", "PBE+D3 relaxation (22 atoms, 15 k-points, 5 steps): 26 s on 4 vCPUs (AMD EPYC).", "PBE+D3 single point with band energies (22 atoms, 24 k-points, bands at 54 k-points): 11 s on 16 vCPUs (AMD EPYC).", "PBE+D3 single point with band energies (22 atoms, 24 k-points, bands at 5 k-points): 13 s on 4 vCPUs (AMD EPYC).", "s-dftd3, D3 dispersion energies at several volumes (22 atoms): 1 s on 4 vCPUs (AMD EPYC).", "Together these used 20 vCPU-minutes."]}}